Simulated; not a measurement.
{"formula": "KH2PO2", "space_group": "C2/c", "property": "refractive index and optical absorption", "method": {"name": "r²SCAN by independent particles, moved to HSE06's gap, without excitons, local fields, phonons or spin–orbit coupling", "program": "dft", "known_error": "In our tests on 54 crystals with direct gaps over 1.2 eV, it missed the refractive index measured below the gap by 3% on average, while Abbe numbers were about a quarter too high, and absorption near the edge was often only half the measured."}, "notes": ["The onsets share the error of HSE06's gap. In our tests on 19 crystals other than halides to which it gave over 6 eV, HSE06 missed the measured gap, mostly an edge of absorption, by 0.65 eV on average, and was usually too narrow.", "Coordinates of k are in the reciprocal axes of the conventional cell.", "The remaining notes are on the crystal's structure and ground state.", "The gap in r²SCAN is typically 20 to 30% too narrow, by our tests."], "values": {"refractive_index_at_long_wavelengths": 1.54, "electronic_permittivity": 2.38, "refractive_index_at_589_nm": 1.56, "refractive_index_at_589_nm_by_polarisation": {"at 55° from c": 1.53, "along b": 1.56, "at 28° from a": 1.58}, "birefringence_at_long_wavelengths": 0.049, "birefringence_at_589_nm": 0.05, "abbe_number": 60, "onset_of_direct_absorption_at_1_per_μm_eV": 7.13, "onset_above_band_gap_eV": 0.4, "onset_of_direct_absorption_at_10_per_μm_eV": 7.56, "direct_absorption_at_589_nm_per_μm": 0, "efficiency_of_an_ideal_solar_cell_0.5_μm_thick_by_direct_absorption_percent": 0.0}, "structure": {"cell": {"a": 7.325, "b": 7.235, "c": 7.164, "beta": 117.08}, "sites": [["K", "4e", 0, 0.1428, 0.25], ["H", "8f", 0.1331, 0.4457, 0.9064], ["P", "4e", 0, 0.6781, 0.25], ["O", "8f", 0.1216, 0.2143, 0.6643]], "relaxed_in": "r²SCAN", "starting_structure": "a measured one from the Crystallography Open Database"}, "ground_state": {"method": "r²SCAN", "program": "dft", "energy_above_hull_meV_per_atom": 35, "magnetic_order": "none"}, "notes_on_the_results": {"notes": ["Every transition is moved up by 1.02 eV, which makes the least direct gap 6.73 eV, as in HSE06. That is also its band gap.", "The transition across r²SCAN's least direct gap, at the zone-boundary point k = (0, 1, 0), is forbidden or nearly so: its Kane energy 2|p|²/m is under 0.01 eV. The first transition at that point whose mean Kane energy is 1 eV or more lies 1.28 eV higher.", "Direct absorption that is under 1 per μm, but can still matter in a thick piece, begins at the least direct gap of 6.73 eV.", "Some polarisation reaches 1 per μm at 6.91 eV, and at 7.40 eV all of them do, a spread of 0.49 eV. The first polarisation lies perpendicular to the ab plane and the last at 22° from a, 67° apart.", "Up to 14 eV, the mean ε₂, smoothed, has peaks of 2.3 at 9.2 eV, 2.4 at 9.9 eV and 2.6 at 11.5 eV."]}, "run_times": {"this_property": ["HSE06 single point with band energies (12 atoms, 45 k-points, bands at 5 k-points): 14 s on 16 vCPUs (AMD EPYC).", "r²SCAN single point with independent-particle optics, 2 runs (12 atoms, 128 k-points): 10 s (1 k-point for the optics, 26 empty bands) and 5.1 min (40 empty bands) on 4 vCPUs (AMD EPYC).", "Together these used 25 vCPU-minutes."]}}